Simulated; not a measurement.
{"fragment": "HI", "formula": "HI", "face": "CoSi₂(110)", "about": "Part of a network of reactions for the thermal atomic layer deposition of CoSi2 on itself. The slab was cut from the crystal at rev-vdW-DF2's lattice (a = 5.349 Å), and is 7.6 Å thick, with its lowest 60% of atoms held and Co and Si outermost. In rev-vdW-DF2 its surface energy is 16% above that of the lowest face that was tried, (111), at chemical potentials midway between those of the film's equilibria with its two neighbouring solids. In rev-vdW-DF2's tests of this slab with Cl, CO and an adatom, a finer k-mesh than the energies' moved an energy of adsorption by up to 0.03 eV (1.8%), a wider cell (where the site was the same) by 0.02 eV (1.3%), and more held layers by 0.03 eV (1.8%), where the percentages are of those energies' mean size.", "method": "Plane-wave PAW DFT. rev-vdW-DF2 made the structures and vibrations, from starts that learned potentials proposed, and r²SCAN+rVV10, optB88-vdW and RPBE are single points on those structures. optB88-vdW is close kin to rev-vdW-DF2, so their agreement shows little, and RPBE has no dispersion, so it binds large fragments too weakly. A star marks what is adsorbed. Each fragment is alone in its cell on a clean face, where a film that grows is crowded and rough. Energies are electronic, with no zero-point energy unless they say so. The slab is Co30Si60, with its lowest 54 atoms held, in a cell of 1.21 nm² by 25 Å, with a dipole correction. Its k-mesh is 2×2 shifted for structures and 3×3 shifted for energies, which are extrapolated from a Gaussian smearing of 0.2 eV. Each energy had a search for lower electronic states. rev-vdW-DF2's also tested for a magnet, and the other methods have spin only where it found one. Free molecules and solids were relaxed in rev-vdW-DF2 too, in cells and meshes of their own, and each method has one cutoff for them and the slab. Atoms count as bonded within 1.22 times the sum of their covalent radii plus 0.1 Å, and hollows of different stacking aren't told apart. Wavenumbers are with the slab held still, so by the reduced mass the stretch of a bond to one of its atoms is too low, by up to about half where that atom is much the lighter.", "search": "The learned potential PET-MAD relaxed 32 starts, which were made by docking it at random sites. It then tried 16 changes to the lowest. Another learned potential relaxed 48 more starts. DFT relaxed 5 of the proposed structures.", "known_errors": ["Against 9 binding energies of H, O and small molecules on Ru, Rh and Ir, derived from measurements, the mean absolute error was 0.33 eV (29% of the mean size) in rev-vdW-DF2, 0.49 (43%) in r²SCAN+rVV10, 0.33 (29%) in optB88-vdW and 0.29 (25%) in RPBE. In rev-vdW-DF2, all of them were too strong. RPBE's error is mostly that of NH₃ and two alkanes, which it binds too weakly or not at all. In rev-vdW-DF2, 7 differences between them of over 0.2 eV (0.61 on average) were 25% off, and 100% had the right sign. So rev-vdW-DF2 missed our pass mark (0.2 eV and 25%, with differences under 50% off and 85% right in sign). Trends between faces are barely tested. No measured case had a halogen, a precursor or a large ligand, or was on Mo or a compound.", "A random 75 early fragments were searched again, about three times as hard and from another seed. In rev-vdW-DF2 that found a state over 0.1 eV lower (3% of a mean formation energy) in 6 of them, by at most 0.8 eV. The larger ones among them had had about 50 to 65 starts on PET-MAD, where later ones have 112."], "first_starts_that_became_something_else_on_PET-MAD": {"H* + I*": 19}, "adsorption_energy_eV": {"reaction": "HI(g) → HI*", "rev-vdW-DF2": -0.53, "r²SCAN+rVV10": -0.58, "optB88-vdW": -0.57, "RPBE": -0.09, "range": "0.49 eV, 111% of their mean size (0.05 eV without RPBE)", "signs": "agree"}, "desorption": {"about": "Whole, by detailed balance with an ideal gas, assuming that every collision sticks with no barrier, on 15 sites a nm². It may react sooner. The adsorbate's atoms vibrate harmonically on a rigid slab, with imaginary modes and those under 50 cm⁻¹ raised to that, which understates the entropy of what is loosely bound.", "°C": [200, 300, 400], "rev-vdW-DF2_zero_point_change_on_adsorbing_eV": 0.03, "free_energy_of_adsorption_at_10_Pa_eV": {"rev-vdW-DF2": [0.52, 0.73, 0.94], "r²SCAN+rVV10": [0.48, 0.69, 0.9], "optB88-vdW": [0.49, 0.7, 0.91]}, "log10_rate_constant_per_s": {"rev-vdW-DF2": [9.4, 10.3, 10.8], "r²SCAN+rVV10": [9.0, 9.9, 10.5], "optB88-vdW": [9.1, 9.9, 10.6], "range": [0.4, 0.4, 0.3]}, "unbound_at_this_structure_or_too_weakly_bound_for_a_rate_in": ["RPBE"]}, "in_rev-vdW-DF2": {"bonded": "I to 1 Co", "bonds_to_the_slab_Å": {"I1–Co(s)": [2.65]}, "own_bonds_Å": {"I1–H2": 1.65}, "bader_charge_e": 0.11, "bader_charges_e": {"I1": 0.16, "H2": -0.05}, "work_function_eV": {"clean": 5.09, "with_it": 4.62}, "d_band_centre_of_the_bonded_atoms_when_clean_eV": -1.17, "largest_move_of_a_slab_atom_Å": 0.14, "wavenumbers_cm-1": "26 35 80 98 419 2065", "structure_Å": "I1 0.00 0.00 2.79; H2 -1.58 -0.06 3.27; Co(s) -0.09 0.03 0.14"}, "doubts": ["Some of these results are doubtful; see the notes after them."], "notes_on_the_results": {"doubts": ["In DFT 1 of its 5 starts didn't stay whole, and the lowest of those became H* + I*, so this minimum may be a high and short-lived one, whose energy is no guide to how strongly the face binds it."]}, "run_times": ["a search for a fragment's poses with the learned potential PET-MAD (92 atoms): 194 s on 16 vCPUs (AMD EPYC).", "relaxations with a learned potential, and not DFT (92 atoms): 7 s on one shared H100.", "rev-vdW-DF2 relaxation of a slab, 6 runs (90 to 92 atoms): 25 to 376 s each on 16 vCPUs (AMD EPYC, Intel Xeon).", "rev-vdW-DF2 single point on a slab, with a search for lower electronic states, 3 runs (90 to 92 atoms): 59 to 470 s each on 16 vCPUs (AMD EPYC, Intel Xeon).", "r²SCAN+rVV10 single point on a slab, with a search for lower electronic states, 2 runs (90 to 92 atoms): 132 to 421 s each on 16 vCPUs (AMD EPYC, Intel Xeon).", "optB88-vdW single point on a slab, with a search for lower electronic states, 2 runs (90 to 92 atoms): 154 to 155 s each on 16 vCPUs (Intel Xeon).", "RPBE single point on a slab, with a search for lower electronic states, 2 runs (90 to 92 atoms): 38 to 60 s each on 16 vCPUs (AMD EPYC, Intel Xeon).", "rev-vdW-DF2 force constants of an adsorbate by finite differences in the DFT code (92 atoms): 296 s on 16 vCPUs (Intel Xeon)."]}